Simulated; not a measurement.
{"formula": "MgZn2", "space_group": "P6_3/mmc", "property": "surface energy and work function", "of": {"face": "(0 0 0 1)", "terminations": ["half a plane of Mg, with Zn at 0.53 Å beneath it as cut", "half a plane of Mg, with 3 Zn at 1.58 Å beneath it as cut"]}, "method": {"name": "r²SCAN on a slab", "program": "dft", "known_error": "In our r²SCAN tests, work functions were 0.2 eV too low on average and up to 0.7 (37 faces of 16 crystals), and five elements' mean surface energies within 21% of measurement; compounds' are untested."}, "notes": ["The surface stress is rough: in our test on one face of a metal, it went from 0.8 to 1.9 N/m with the mesh and the thickness.", "The cut leaves half of one plane on each side, and a face that ends in a whole plane can have very different values.", "The slab's two sides differ, so its energy and stress are their means, and any pair of numbers is in the order of the terminations.", "The slab is bare and stoichiometric. A learned potential (PET-OMat) chose its cut and starting positions, from which r²SCAN relaxed it, with its middle held. A reconstruction may have been missed, and no other thickness was tried."], "values": {"mean_surface_energy_J_per_m2": 1.06, "work_function_eV": [4.09, 3.59], "mean_tensile_surface_stress_averaged_over_directions_N_per_m": 1.5, "outer_atoms_move_out_from_slab_middle_A": [{"Mg": -0.04}, {"Mg": -0.3}]}, "structure": {"cell": {"a": 5.131, "c": 8.426}, "sites": [["Mg", "4f", "1/3", "2/3", 0.0625], ["Zn", "2a", 0, 0, 0], ["Zn", "6h", 0.8307, 0.6614, 0.25]], "relaxed_in": "r²SCAN", "starting_structure": "a calculated one from the Materials Project", "slab": {"atoms": 48, "thickness_A": 16.9, "surface_cell": {"a": 5.13, "b": 8.89, "gamma": 90.0}}}, "ground_state": {"method": "r²SCAN", "program": "dft", "energy_above_hull_meV_per_atom": 0, "magnetic_order": "none"}, "notes_on_the_results": {"notes": ["The cut breaks 39.5 Mg–Zn (3.01 Å), 13.2 Zn–Zn (2.59 Å) and 8.8 Mg–Mg (3.14 to 3.16 Å) bonds per nm², for the two new faces together.", "Another cut of this face gives 1.01 J/m², as the mean of its two sides.", "Another cut of this face gives 1.16 J/m²."]}, "run_times": {"this_property": ["The learned potential PET-OMat, first guess at the structure, which DFT may not use (12 atoms): 9 s on 4 vCPUs (AMD EPYC).", "The learned potential PET-OMat, screening and relaxations of candidate slabs, 3 runs (at most 112 atoms): from 36 s (1 face) to 4.2 min (12 faces) on 16 vCPUs, summing to 5.8 min.", "r²SCAN relaxation in a fixed cell, 8 runs (cell with vacuum, 4 steps): from 19 s (24 atoms, 64 k-points) to 2.4 min (72 atoms, 16 k-points) on 16 vCPUs (AMD EPYC), summing to 10 min.", "r²SCAN single point, 12 runs: from 21 s (24 atoms, 121 k-points, cell with vacuum) to 3.8 min (72 atoms, 36 k-points, cell with vacuum) on 16 vCPUs (AMD EPYC), summing to 16 min.", "r²SCAN single point (12 atoms, 968 k-points): 24 s on 4 vCPUs (AMD EPYC).", "Together these used 8.6 vCPU-hours.", "These runs were for 8 cuts of its faces together."]}}